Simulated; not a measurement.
{"formula": "K2ZnGeBr6", "space_group": "R3", "property": "Bader charges", "method": {"name": "r²SCAN+rVV10, with Bader's analysis of the density", "program": "our DFT code", "known_error": "In our tests on over 100 crystals, our DFT code's and VASP's mean charges of an element differed by 0.01 e in the median, and by about 0.3 e at most, in perchlorates, where our DFT code's match a calculation with all the electrons."}, "notes": ["A Bader charge is not an oxidation state: in a salt it's usually smaller, and in an alloy it also counts how the atoms share the space.", "Our own script averages the atoms' charges, and gives any maximum of the density on a bond between two like atoms of a non-metal or metalloid to those atoms.", "The remaining notes are on the crystal's structure and ground state.", "The gap of a halide in r²SCAN+rVV10 is typically 25 to 35% too narrow, by our tests."], "caution": "The crystal's structure or ground state is in some doubt; see the notes after the results.", "values": {"mean_charges_e": {"K": 0.86, "Zn": 1.01, "Ge": 0.98, "Br": -0.62}, "mean_basin_volumes_Å3": {"K": 22.7, "Zn": 15.6, "Ge": 19.5, "Br": 41.4}}, "structure": {"cell": {"a": 7.551, "c": 20.482}, "sites": [["K", "3a", 0, 0, 0], ["K", "3a", 0, 0, 0.4882], ["Zn", "3a", 0, 0, 0.2316], ["Ge", "3a", 0, 0, 0.765], ["Br", "9b", 0.0697, 0.3325, 0.8807], ["Br", "9b", 0.0908, 0.7497, 0.3708]], "relaxed_in": "r²SCAN+rVV10", "starting_structure": "a calculated one from the Alexandria database"}, "ground_state": {"method": "r²SCAN+rVV10", "program": "our DFT code", "energy_above_hull_meV_per_atom": 60, "magnetic_order": "none"}, "notes_on_the_results": {"notes": ["The basins leave out 2% of the cell, where the density is under 0.001 electrons per bohr³.", "The remaining notes are on the crystal's structure and ground state.", "The crystal's relaxation moved far from the starting structure."]}, "run_times": {"this_property": ["Our DFT code, r²SCAN+rVV10 single point with Bader charges (10 atoms, 5×5×5 k-mesh): 70 s on 4 vCPUs (Intel Xeon)."]}}